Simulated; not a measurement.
{"series": "AlN with 12 Sc on cation sites, in a cell of 48 formula units, as a film", "what_changes": "the strain", "about": "These values are gathered from the members' own records, and the series may have further members that aren't given here. A pair of members is compared in the methods that have both. The methods disagree on it if two put it in opposite orders, each by more than any stated margin, and it's otherwise too close to tell if one is within that margin. Signs are counted likewise. A percentage is null where the mean size is within the margin. Agreement between methods doesn't show that they're right.", "quantities": [{"quantity": "the wurtzite phase's gap, in eV", "methods_and_checks": ["DFT, from structures that the learned potential PET-MAD proposed. Each semilocal functional has its own relaxations, and any other method is a single point on those of r²SCAN+rVV10. A film is a bulk cell, strained from its own composition's stress-free wurtzite phase. The gap counts a defect's level. The nearest checks against measurements follow. The HSE06 gap, against AlScN, AlBN, AlYN and ZnMgO films: 12% off on 13 values (mark 10%); the changes are 39% off; 7 of 8 go the right way. This missed our marks."], "members": [{"member": "-3%", "r²SCAN+rVV10": 4.05, "r²SCAN": 4.07, "PBEsol": 3.61, "LDA": 3.59, "HSE06": 4.96}, {"member": "-2%", "r²SCAN+rVV10": 4.08, "r²SCAN": 4.11, "PBEsol": 3.65, "LDA": 3.63, "HSE06": 4.99}, {"member": "-1%", "r²SCAN+rVV10": 4.08, "r²SCAN": 4.1, "PBEsol": 3.61, "LDA": 3.58, "HSE06": 4.99}, {"member": "0%", "r²SCAN+rVV10": 3.93, "r²SCAN": 3.97, "PBEsol": 3.43, "LDA": 3.4, "HSE06": 4.81}, {"member": "1%", "r²SCAN+rVV10": 3.71, "r²SCAN": 3.75, "PBEsol": 3.2, "LDA": 3.15, "HSE06": 4.59}, {"member": "2%", "r²SCAN+rVV10": 3.48, "r²SCAN": 3.53, "PBEsol": 2.97, "LDA": 2.91, "HSE06": 4.36}, {"member": "3%", "r²SCAN+rVV10": 3.26, "r²SCAN": 3.31, "PBEsol": 2.73, "LDA": 2.66, "HSE06": 4.14}], "agreement": {"margin": 0.03, "all methods": {"on_each_member's_sign": {"agree": 7, "disagree": 0}, "on_each_pair's_order": {"agree": 18, "disagree": 0, "too_close_to_tell": 3}}, "r²SCAN against r²SCAN+rVV10": {"on_each_member's_sign": {"agree": 7, "disagree": 0}, "on_each_pair's_order": {"agree": 18, "disagree": 0, "too_close_to_tell": 3}, "mean_difference": 0.0357, "mean_absolute_difference_as_percent_of_the_mean_size": 0.9, "mean_absolute_difference_in_changes_between_members_as_percent_of_their_mean_size": 4.0}, "PBEsol against r²SCAN+rVV10": {"on_each_member's_sign": {"agree": 7, "disagree": 0}, "on_each_pair's_order": {"agree": 18, "disagree": 0, "too_close_to_tell": 3}, "mean_difference": -0.484, "mean_absolute_difference_as_percent_of_the_mean_size": 12.7, "mean_absolute_difference_in_changes_between_members_as_percent_of_their_mean_size": 12.0}, "LDA against r²SCAN+rVV10": {"on_each_member's_sign": {"agree": 7, "disagree": 0}, "on_each_pair's_order": {"agree": 18, "disagree": 0, "too_close_to_tell": 3}, "mean_difference": -0.524, "mean_absolute_difference_as_percent_of_the_mean_size": 13.8, "mean_absolute_difference_in_changes_between_members_as_percent_of_their_mean_size": 18.2}, "HSE06 against r²SCAN+rVV10": {"on_each_member's_sign": {"agree": 7, "disagree": 0}, "on_each_pair's_order": {"agree": 18, "disagree": 0, "too_close_to_tell": 3}, "mean_difference": 0.893, "mean_absolute_difference_as_percent_of_the_mean_size": 23.5, "mean_absolute_difference_in_changes_between_members_as_percent_of_their_mean_size": 4.5}}}, {"quantity": "the barrier to uniform reversal by the layered hexagonal structure, in meV per formula unit", "methods_and_checks": ["DFT, from structures that the learned potential PET-MAD proposed. Each semilocal functional has its own relaxations, and any other method is a single point on those of r²SCAN+rVV10. A film is a bulk cell, strained from its own composition's stress-free wurtzite phase. A barrier is its top over the starting state, so it leaves out the larger climb from any lower structure on the way. Barriers have no measured values. The nearest checks against measurements follow, for r²SCAN+rVV10. The steepest slope of a uniform reversal's energy against its polarisation, in stress-free cells, against alloy films' coercive fields: 4.0 times as large on 9 values (mark 50%). This missed our marks. In clamped AlScN it's 6 times. Films switch by nuclei and moving walls. That slope's relative changes, against those of coercive fields: the changes are 39% off; 12 of 14 go the right way. This met our marks."], "members": [{"member": "-3%", "r²SCAN+rVV10": 529.9, "r²SCAN": 534.4, "PBEsol": 482.7, "LDA": 488.7, "HSE06": 523.5}, {"member": "-2%", "r²SCAN+rVV10": 438.7, "r²SCAN": 445.5, "PBEsol": 392.8, "LDA": 394.9, "HSE06": 434.1}, {"member": "-1%", "r²SCAN+rVV10": 356.4, "r²SCAN": 364.6, "PBEsol": 312.2, "LDA": 311.1, "HSE06": 353.1}, {"member": "0%", "r²SCAN+rVV10": 282.2, "r²SCAN": 291.5, "PBEsol": 240.2, "LDA": 236.5, "HSE06": 280.0}, {"member": "1%", "r²SCAN+rVV10": 215.5, "r²SCAN": 225.4, "PBEsol": 175.9, "LDA": 170.3, "HSE06": 214.1}, {"member": "2%", "r²SCAN+rVV10": 155.3, "r²SCAN": 165.6, "PBEsol": 118.8, "LDA": 111.6, "HSE06": 154.7}, {"member": "3%", "r²SCAN+rVV10": 101.2, "r²SCAN": 111.4, "PBEsol": 68.4, "LDA": 60.3, "HSE06": 101.2}], "agreement": {"margin": 2.0, "all methods": {"on_each_member's_sign": {"agree": 7, "disagree": 0}, "on_each_pair's_order": {"agree": 21, "disagree": 0}}, "r²SCAN against r²SCAN+rVV10": {"on_each_member's_sign": {"agree": 7, "disagree": 0}, "on_each_pair's_order": {"agree": 21, "disagree": 0}, "mean_difference": 8.46, "mean_absolute_difference_as_percent_of_the_mean_size": 2.8, "mean_absolute_difference_in_changes_between_members_as_percent_of_their_mean_size": 1.3}, "PBEsol against r²SCAN+rVV10": {"on_each_member's_sign": {"agree": 7, "disagree": 0}, "on_each_pair's_order": {"agree": 21, "disagree": 0}, "mean_difference": -41.2, "mean_absolute_difference_as_percent_of_the_mean_size": 13.9, "mean_absolute_difference_in_changes_between_members_as_percent_of_their_mean_size": 3.3}, "LDA against r²SCAN+rVV10": {"on_each_member's_sign": {"agree": 7, "disagree": 0}, "on_each_pair's_order": {"agree": 21, "disagree": 0}, "mean_difference": -43.7, "mean_absolute_difference_as_percent_of_the_mean_size": 14.7, "mean_absolute_difference_in_changes_between_members_as_percent_of_their_mean_size": 1.2}, "HSE06 against r²SCAN+rVV10": {"on_each_member's_sign": {"agree": 7, "disagree": 0}, "on_each_pair's_order": {"agree": 21, "disagree": 0}, "mean_difference": -2.64, "mean_absolute_difference_as_percent_of_the_mean_size": 0.9, "mean_absolute_difference_in_changes_between_members_as_percent_of_their_mean_size": 1.5}}}, {"quantity": "the barrier on the lowest free path found, in meV per formula unit", "methods_and_checks": ["DFT, from structures that the learned potential PET-MAD proposed. Each semilocal functional has its own relaxations, and any other method is a single point on those of r²SCAN+rVV10. A film is a bulk cell, strained from its own composition's stress-free wurtzite phase. A barrier is its top over the starting state, so it leaves out the larger climb from any lower structure on the way. On a free path the rows of atoms needn't reverse in step, so its barrier depends on the cell's size. The main method is r²SCAN+rVV10. The other methods have only the saddle that is highest in the main one. Barriers have no measured values. The nearest checks against measurements follow, for r²SCAN+rVV10. The steepest slope of a uniform reversal's energy against its polarisation, in stress-free cells, against alloy films' coercive fields: 4.0 times as large on 9 values (mark 50%). This missed our marks. In clamped AlScN it's 6 times. Films switch by nuclei and moving walls. That slope's relative changes, against those of coercive fields: the changes are 39% off; 12 of 14 go the right way. This met our marks."], "members": [{"member": "-3%", "r²SCAN+rVV10": 86.6, "r²SCAN": 81.6, "PBEsol": 83.7, "LDA": 88.0, "HSE06": 80.4}, {"member": "-2%", "r²SCAN+rVV10": 87.3, "r²SCAN": 83.2, "PBEsol": 83.4, "LDA": 87.2, "HSE06": 82.2}, {"member": "-1%", "r²SCAN+rVV10": 83.9, "r²SCAN": 80.4, "PBEsol": 80.0, "LDA": 83.5, "HSE06": 79.5}, {"member": "0%", "r²SCAN+rVV10": 76.8, "r²SCAN": 74.4, "PBEsol": 73.4, "LDA": 75.9, "HSE06": 73.9}, {"member": "1%", "r²SCAN+rVV10": 71.0, "r²SCAN": 69.3, "PBEsol": 67.4, "LDA": 69.2, "HSE06": 68.6}, {"member": "2%", "r²SCAN+rVV10": 64.4, "r²SCAN": 63.3, "PBEsol": 60.0, "LDA": 61.0, "HSE06": 62.5}, {"member": "3%", "r²SCAN+rVV10": 55.7, "r²SCAN": 55.5, "PBEsol": 49.1, "LDA": 48.8, "HSE06": 54.0}], "agreement": {"margin": 2.0, "all methods": {"on_each_member's_sign": {"agree": 7, "disagree": 0}, "on_each_pair's_order": {"agree": 19, "disagree": 0, "too_close_to_tell": 2}}, "r²SCAN against r²SCAN+rVV10": {"on_each_member's_sign": {"agree": 7, "disagree": 0}, "on_each_pair's_order": {"agree": 19, "disagree": 0, "too_close_to_tell": 2}, "mean_difference": -2.57, "mean_absolute_difference_as_percent_of_the_mean_size": 3.4, "mean_absolute_difference_in_changes_between_members_as_percent_of_their_mean_size": 14.6}, "PBEsol against r²SCAN+rVV10": {"on_each_member's_sign": {"agree": 7, "disagree": 0}, "on_each_pair's_order": {"agree": 20, "disagree": 0, "too_close_to_tell": 1}, "mean_difference": -4.1, "mean_absolute_difference_as_percent_of_the_mean_size": 5.5, "mean_absolute_difference_in_changes_between_members_as_percent_of_their_mean_size": 8.8}, "LDA against r²SCAN+rVV10": {"on_each_member's_sign": {"agree": 7, "disagree": 0}, "on_each_pair's_order": {"agree": 20, "disagree": 0, "too_close_to_tell": 1}, "mean_difference": -1.73, "mean_absolute_difference_as_percent_of_the_mean_size": 2.8, "mean_absolute_difference_in_changes_between_members_as_percent_of_their_mean_size": 21.6}, "HSE06 against r²SCAN+rVV10": {"on_each_member's_sign": {"agree": 7, "disagree": 0}, "on_each_pair's_order": {"agree": 19, "disagree": 0, "too_close_to_tell": 2}, "mean_difference": -3.51, "mean_absolute_difference_as_percent_of_the_mean_size": 4.7, "mean_absolute_difference_in_changes_between_members_as_percent_of_their_mean_size": 14.4}}}, {"quantity": "the polarisation that reverses by the layered hexagonal structure, in μC/cm²", "methods_and_checks": ["DFT, from structures that the learned potential PET-MAD proposed. Each semilocal functional has its own relaxations, and any other method is a single point on those of r²SCAN+rVV10. A film is a bulk cell, strained from its own composition's stress-free wurtzite phase. The nearest checks against measurements follow, for r²SCAN+rVV10. The polarisation, against the remanent one of AlScN, AlBN, AlYN, AlGdN, GaScN and ZnMgO films: 7% off on 15 values (mark 10%); the changes are 37% off; 6 of 6 go the right way. This met our marks."], "members": [{"member": "-3%", "r²SCAN+rVV10": 134.4, "r²SCAN": 134.2, "PBEsol": 133.7, "LDA": 135.6}, {"member": "-2%", "r²SCAN+rVV10": 128.8, "r²SCAN": 128.7, "PBEsol": 127.9, "LDA": 129.6}, {"member": "-1%", "r²SCAN+rVV10": 122.9, "r²SCAN": 123.1, "PBEsol": 121.9, "LDA": 123.3}, {"member": "0%", "r²SCAN+rVV10": 116.9, "r²SCAN": 117.2, "PBEsol": 115.6, "LDA": 116.6}, {"member": "1%", "r²SCAN+rVV10": 110.6, "r²SCAN": 111.2, "PBEsol": 108.8, "LDA": 109.4}, {"member": "2%", "r²SCAN+rVV10": 103.9, "r²SCAN": 104.8, "PBEsol": 101.3, "LDA": 101.5}, {"member": "3%", "r²SCAN+rVV10": 96.6, "r²SCAN": 97.8, "PBEsol": 92.8, "LDA": 92.4}], "agreement": {"margin": 0.3, "all methods": {"on_each_member's_sign": {"agree": 7, "disagree": 0}, "on_each_pair's_order": {"agree": 21, "disagree": 0}}, "r²SCAN against r²SCAN+rVV10": {"on_each_member's_sign": {"agree": 7, "disagree": 0}, "on_each_pair's_order": {"agree": 21, "disagree": 0}, "mean_difference": 0.414, "mean_absolute_difference_as_percent_of_the_mean_size": 0.4, "mean_absolute_difference_in_changes_between_members_as_percent_of_their_mean_size": 3.8}, "PBEsol against r²SCAN+rVV10": {"on_each_member's_sign": {"agree": 7, "disagree": 0}, "on_each_pair's_order": {"agree": 21, "disagree": 0}, "mean_difference": -1.73, "mean_absolute_difference_as_percent_of_the_mean_size": 1.5, "mean_absolute_difference_in_changes_between_members_as_percent_of_their_mean_size": 7.7}, "LDA against r²SCAN+rVV10": {"on_each_member's_sign": {"agree": 7, "disagree": 0}, "on_each_pair's_order": {"agree": 21, "disagree": 0}, "mean_difference": -0.814, "mean_absolute_difference_as_percent_of_the_mean_size": 1.3, "mean_absolute_difference_in_changes_between_members_as_percent_of_their_mean_size": 13.8}}}]}